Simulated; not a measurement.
{"formula": "Mg2ZnO3", "space_group": "P-3m1", "property": "surface energy and band edges", "of": {"face": "(1 0 -1 1)", "termination": "half a plane of Zn, with O at 0.40 Å beneath it as cut"}, "method": {"name": "r²SCAN on a slab, with HSE06 for the band edges that are marked so", "program": "dft", "known_error": "In our tests on ten faces, ionisation energies were on average 0.4 eV off in HSE06 and 0.8 in r²SCAN, and up to 1.1 and 1.7 too low (MgO), and seven faces' affinities 0.3 and 0.4 eV off on average, and up to 0.9 and 1.2; the surface energy is untested."}, "notes": ["The band edges are the crystal's own, and leave out the face's states in the gap.", "The cut leaves half of one plane on each side, and a face that ends in a whole plane can have very different values.", "The cut breaks 17.2 Mg–O (2.10 to 2.11 Å) and 12.9 Zn–O (2.13 Å) bonds per nm², for the two new faces together.", "The slab is bare and stoichiometric. A learned potential (PET-OMat) chose its cut and starting positions, from which r²SCAN relaxed it, with its middle held. A reconstruction may have been missed.", "The remaining notes are on the crystal's structure and ground state.", "The gap in r²SCAN is typically 20 to 30% too narrow, by our tests."], "caution": "The crystal's structure or ground state is in some doubt; see the notes after the results.", "structure": {"cell": {"a": 2.991, "c": 7.307}, "sites": [["Mg", "2d", "1/3", "2/3", 0.3341], ["Zn", "1a", 0, 0, 0], ["O", "1b", 0, 0, 0.5], ["O", "2d", "1/3", "2/3", 0.8283]], "relaxed_in": "r²SCAN", "starting_structure": "a calculated one from the Materials Project", "slab": {"atoms": 96, "thickness_A": 19.5, "surface_cell": {"a": 5.98, "b": 7.9, "gamma": 79.1}}}, "values": {"surface_energy_J_per_m2": 1.53, "ionisation_energy_eV": 5.3, "electron_affinity_eV": 1.4, "ionisation_energy_hse06_eV": 5.97, "electron_affinity_hse06_eV": 1.0, "gap_at_face_eV": 2.76, "empty_surface_states_below_conduction_bottom_eV": 1.13, "tensile_surface_stress_averaged_over_directions_N_per_m": 0.7, "outer_atoms_move_out_from_slab_middle_A": {"Zn": -0.22}}, "ground_state": {"method": "r²SCAN", "program": "dft", "energy_above_hull_meV_per_atom": 34, "magnetic_order": "none"}, "notes_on_the_results": {"notes": ["The remaining notes are on the crystal's structure and ground state.", "Learned potentials relaxed some other structures of this formula and put them higher, and DFT didn't calculate them, so one may still be lower."]}, "run_times": {"this_property": ["The learned potential PET-OMat, first guess at the structure, which DFT may not use (6 atoms): 8 s on 4 vCPUs (Intel Xeon).", "The learned potential PET-OMat, screening and relaxations of candidate slabs, 3 runs (at most 128 atoms): from 56 s (1 face) to 3.5 min (13 faces) on 16 vCPUs (AMD EPYC), summing to 5.6 min.", "r²SCAN relaxation in a fixed cell (30 atoms, 12 k-points, cell with vacuum, 4 steps): 21 s on 4 vCPUs (AMD EPYC).", "r²SCAN single point, 2 runs: 6 s (6 atoms, 252 k-points) and 21 s (30 atoms, 21 k-points, cell with vacuum) on 4 vCPUs (AMD EPYC).", "r²SCAN relaxation in a fixed cell, 5 runs (cell with vacuum): from 12 s (30 atoms, 18 k-points, 5 steps) to 43 s (96 atoms, 9 k-points, 5 steps) on 16 vCPUs (AMD EPYC), summing to 1.9 min.", "r²SCAN single point, 5 runs (cell with vacuum): from 9 s (60 atoms, 6 k-points) to 34 s (96 atoms, 12 k-points) on 16 vCPUs (AMD EPYC), summing to 87 s.", "r²SCAN single point, 5 runs: from 8 s (6 atoms, 210 k-points) to 19 s (30 atoms, 21 k-points, cell with vacuum) on 4 vCPUs (AMD EPYC), summing to 70 s.", "r²SCAN single point with band energies, 3 runs (cell with vacuum): from 22 s (42 atoms, 21 k-points, bands at 34 k-points) to 81 s (96 atoms, 12 k-points, bands at 29 k-points) on 16 vCPUs (AMD EPYC), summing to 2.2 min.", "r²SCAN single point with band energies (6 atoms, 147 k-points, bands at 1 k-point): 5 s on 4 vCPUs (AMD EPYC).", "HSE06 single point with band energies (6 atoms, 147 k-points, bands at 3 k-points): 8 s on 16 vCPUs (Intel Xeon).", "HSE06 single point, 3 runs (cell with vacuum): from 19 s (30 atoms, 10 k-points) to 89 s (60 atoms, 6 k-points) on 16 vCPUs (AMD EPYC), summing to 2.3 min.", "Together these used 3.8 vCPU-hours.", "These runs were for 3 cuts of its faces together."]}}